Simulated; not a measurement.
{"formula": "Mn4AuAlC2", "space_group": "P-6m2", "property": "electric field gradients and quadrupole couplings", "method": {"name": "r²SCAN", "program": "dft", "known_error": "These runs use the DFT code's usual PAW data, as the ground state did."}, "notes": ["The gradients are for atoms at rest. Vzz is the tensor's principal value of largest size. A coupling is the size of eQVzz/h, for the isotope's tabulated quadrupole moment Q (Stone, IAEA, INDC(NDS)-0833, 2021). A site's number counts its element's sites in the structure's order.", "Spin–orbit coupling is left out, which can move the gradients at and beside Au. In our tests it moved some heavy elements' by next to nothing, and Bi's in Bi₂Se₃ by over half.", "The gradients are those of the magnetic state, whose order, uneven filling of the orbitals or slight distortion can give a site a gradient or an asymmetry that the structure's symmetry forbids. Where it makes a site's atoms differ, the largest is given. An NQR line leaves out the hyperfine field of that order, which would split it.", "The remaining notes are on the crystal's structure and ground state.", "r²SCAN can give a metal moments that are too large, or that the real one lacks, and can choose the wrong order."], "caution": "Some of these results are doubtful; see the notes after them.", "values": {"sites": {"Mn1": {"Vzz_1e21_V_per_m2": -0.88, "asymmetry": 0.0, "isotope": "55Mn", "quadrupole_coupling_size_MHz": 7.04, "highest_NQR_line_MHz": 2.11}, "Mn2": {"Vzz_1e21_V_per_m2": 0.59, "asymmetry": 0.0, "isotope": "55Mn", "quadrupole_coupling_size_MHz": 4.7, "highest_NQR_line_MHz": 1.41}, "Au": {"Vzz_1e21_V_per_m2": -16.3, "asymmetry": 0.0, "Vzz_axis": "along c", "isotope": "197Au", "quadrupole_coupling_size_MHz": 216, "highest_NQR_line_MHz": 108}, "Al": {"Vzz_1e21_V_per_m2": -2.81, "asymmetry": 0.0, "isotope": "27Al", "quadrupole_coupling_size_MHz": 9.98, "highest_NQR_line_MHz": 2.99}, "C": {"Vzz_1e21_V_per_m2": 0.38, "asymmetry": 0.0}}}, "structure": {"cell": {"a": 2.907, "c": 12.906}, "sites": [["Mn", "2g", 0, 0, 0.3376], ["Mn", "2h", "1/3", "2/3", 0.1723], ["Au", "1a", 0, 0, 0], ["Al", "1d", "1/3", "2/3", 0.5], ["C", "2i", "2/3", "1/3", 0.2549]], "relaxed_in": "r²SCAN", "starting_structure": "a calculated one from the Open Quantum Materials Database"}, "ground_state": {"method": "r²SCAN", "program": "dft", "energy_above_hull_meV_per_atom": 76, "magnetic_order": "antiferromagnetic"}, "notes_on_the_results": {"notes": ["By Löwdin's projections in the DFT code, Au's d orbitals hold 9.69 electrons, and dxy + dx²−y² − (dxz + dyz)/2 − dz² is +0.04, with z along the axis of Vzz. These counts move charge from anions to cations, so they compare only between sites with like neighbours, and to about 0.03 electron. A positive imbalance makes Vzz more positive, but uneven p orbitals, which aren't counted, often outweigh it.", "The gradient at Au is less sure than the known error says. Those of linear gold(I) were 11 to 38% too small, and those of square-planar gold(III) up to 1.9 mm/s off, most of all where the measured one is near zero.", "At Mn1, Mn2, Al and C, a coarser mesh of k-points may change the gradient by up to a quarter, or by 0.04 × 10²¹ V/m² where it is small."]}, "run_times": {"this_property": ["r²SCAN single point with electric field gradients (8 atoms, 5,488 k-points, spin-polarised): 8.0 min on 4 vCPUs (Intel Xeon).", "r²SCAN single point with electric field gradients on a coarser k-mesh as a check (8 atoms, 2,420 k-points, spin-polarised): 2.1 min on 4 vCPUs (Intel Xeon).", "r²SCAN single point (8 atoms, 1,156 k-points, spin-polarised): 34 s on 16 vCPUs (AMD EPYC).", "Together these used 50 vCPU-minutes."]}}